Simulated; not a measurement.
{"formula": "LiMoO2", "space_group": "C2/m", "property": "electric field gradients and quadrupole couplings", "method": {"name": "r²SCAN+U (U = 2.7 eV on Mo)", "program": "dft", "known_error": "In our tests on 74 crystals, none a known magnet or with a U, 83 quadrupole couplings lay typically 10% from the measured ones, but small ones can be far off, and in four salts with nearly degenerate d orbitals Fe's Mössbauer splittings were mostly 1.6 to 3 times too large."}, "notes": ["The gradients are for atoms at rest. Vzz is the tensor's principal value of largest size. A coupling is the size of eQVzz/h, for the isotope's tabulated quadrupole moment Q (Stone, IAEA, INDC(NDS)-0833, 2021).", "The gradients are those of the magnetic state, whose order, uneven filling of the orbitals or slight distortion can give a site a gradient or an asymmetry that the structure's symmetry forbids. Where it makes a site's atoms differ, the largest is given. An NQR line leaves out the hyperfine field of that order, which would split it.", "The remaining notes are on the crystal's structure and ground state.", "The gap in r²SCAN+U may be too narrow, but a U on Mo or W can also open a gap in a crystal that is really a metal.", "r²SCAN+U can choose the wrong magnetic order, or give one to a crystal that really has none."], "caution": "Some of these results are doubtful; see the notes after them.", "structure": {"cell": {"a": 5.376, "b": 3.006, "c": 5.342, "beta": 110.21}, "sites": [["Li", "2c", 0, 0, 0.5], ["Mo", "2b", 0, 0.5, 0], ["O", "4i", 0.2562, 0, 0.2428]], "relaxed_in": "r²SCAN+U (U = 2.7 eV on Mo)", "starting_structure": "a calculated one from the Materials Project"}, "values": {"sites": {"Li": {"Vzz_1e21_V_per_m2": 0.111, "asymmetry": 0.91, "Vzz_axis": "at 76° to its shortest bond (to O)", "isotope": "7Li", "quadrupole_coupling_size_MHz": 0.108, "highest_NQR_line_MHz": 0.061}, "Mo": {"Vzz_1e21_V_per_m2": 1.13, "asymmetry": 0.68, "isotope": "95Mo", "quadrupole_coupling_size_MHz": 0.604, "highest_NQR_line_MHz": 0.168}, "O": {"Vzz_1e21_V_per_m2": -1.12, "asymmetry": 0.49, "isotope": "17O", "quadrupole_coupling_size_MHz": 0.693, "highest_NQR_line_MHz": 0.199}}}, "ground_state": {"method": "r²SCAN+U", "program": "dft", "energy_above_hull_meV_per_atom": 0, "magnetic_order": "antiferromagnetic"}, "notes_on_the_results": {"notes": ["Where the asymmetry is near 1, Vzz's sign and axis say little.", "The remaining notes are on the crystal's structure and ground state.", "The crystal's relaxation began in space group C2/m with 8 atoms in the primitive cell, and ended within 0.03 Å of a smaller cell in that group.", "The lowest calculated mixture of competing phases rests on the fitted energy of Mo, with which that metal's compounds are usually off by 0.1 eV for each of its atoms, and seldom by over 0.3. Alloys and other metal-rich compounds of Mo are left out in r²SCAN+U, and one of them might lower the mixture.", "In its magnetic order, a distortion shifts atoms by up to 0.08 Å, which is averaged out in the structure that is given.", "A U works against bonds between atoms of Mo or W, and favours moments in their place. In this crystal, atoms of Mo or W have moments, and their polyhedra share edges or faces. Not all such neighbours really bond. But if these do, their moments, their couplings and the gap may be false, and a form with shorter bonds may be more stable. An oxide may also seem much more stable than it is: of 36 with such moments, the U lowered the energy above the hull in 28, and by over 100 meV per atom in 11."]}, "run_times": {"this_property": ["r²SCAN+U single point with electric field gradients (16 atoms, 240 k-points, spin-polarised): 32 s on 16 vCPUs (AMD EPYC)."]}}